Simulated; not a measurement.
{"material": "amorphous SiO₂/largely crystalline HfO₂ with an oxide layer of Ho, at 10.9×10¹⁴ cations/cm²", "family": "thinner and thicker dipole layers between amorphous silica and largely crystalline hafnia", "design": {"dopant": "Ho", "codopant": null, "share": 50, "cations": 12}, "added_cations_1e14_per_cm2": {"Ho": 10.88}, "method": "Learned potentials made this structure. NEP89 quenched the two films, and PET-MAD relaxed them, and then, with every mass set to 25 u, melted the middle of the stack at 5000 K, held it at 3200 K for 4.5 ps, cooled it to 1400 K in 9 ps and then to 100 K, and relaxed it. r²SCAN in our DFT code at 500 eV (PAW, Γ point, dipole correction) then relaxed it for up to 12 steps, towards 0.12 eV/Å. Atoms tagged 0 stayed where the potentials put them, and those tagged 2 moved as one body. The undoped stacks' and crystalline oxides' values were calculated beforehand in our DFT code, with the same PAW files. A threshold shift is the vacuum step of a blank, which is the same stack with a layer of HfO₂, less this stack's. The learned potential is poor for open 4f shells, so it melted Y in place of Ho, and only the DFT relaxation tells the two apart. There Ho is trivalent, with its 4f electrons held in the core, so their levels are left out of the gap. The blank's layer has as many cations as this one. What HSE06 adds to the blank is taken from a blank with eight. No cell was tested for whether bonds still join the silica to the hafnia.", "check_against_measurements": "At this dose the method failed its check. With La, Al and Y, mean shifts from the blank were 0.37 V off, where predicting no shift gives 0.29, though the three came out in the measured order. From the stack with no layer, which wasn't the check's zero, they were 0.20 V off. The measured values were interpolated or scaled from other doses, and the other elements and quantities are unchecked at this one. No measured shift was compared for Ho.", "limits": "There is no silicon channel, gate metal or fixed charge, and the layer was put at the interface by hand. The potentials have no explicit long-range electrostatics. PET-MAD's energies favour large dipoles more than r²SCAN's do, so it probably exaggerates differences between layers. The slab's free faces can set its gap. The melt's height is fixed by an assumed volume for each oxide, which the added thickness mostly repeats.", "note": "This is one small glass. Its step scatters from glass to glass by 0.6 to 1.2 V, depending on the layer, so only the mean of many is a prediction. A state's shares are as our DFT code divides it among the atoms, and another division would give other shares.", "caution": "Some of these results are doubtful; see the notes after them.", "zero_of_the_shifts": "The blank only adds HfO₂ to HfO₂, which should shift nothing, yet its vacuum step lies 0.41 ± 0.05 V from that of the stack with no layer, for an unknown cause. So the zero of these shifts is unsure by about that much, and those from the blank were mostly more negative than the measured ones.", "threshold_shift_of_all_cells_V": {"mean": -0.715, "standard_error": 0.075, "cells": 128, "mean_from_the_stack_with_no_layer": -0.305}, "r2SCAN": {"vacuum_step_hafnia_less_silica_eV": -0.635, "slab_gap_eV": 4.27, "highest_filled_state_shares": {"O": 0.95, "Si": 0.0, "Hf": 0.04, "Ho": 0.01}, "lowest_empty_state_shares": {"O": 0.64, "Si": 0.17, "Hf": 0.01, "Ho": 0.18}, "threshold_shift_V": -0.065, "largest_force_left_eV_per_angstrom": 0.091, "dopants": {"Ho": {"effective_coordination_number": 5.62, "oxygen_bond_angstrom": 2.241, "share_of_its_oxygens_on_Si": 0.46, "share_of_its_oxygens_on_Hf": 0.54}}, "Si_O_Si_bridges": 41, "oxygens_on_one_Si": 15, "O_O_bonds": 0}, "structure_from_the_learned_potentials": {"cell_angstrom": [10.5, 10.5, 31.0], "elements": "O O O O O O Si Si O Si Si O Si Si O O O Si O O O O O Si O Si O O O O O O Si O O Si Si Si O Si O O O O Si O O O Si O O Si Si Si O Si O O O Si O Si O O O Si O O O Si O O O Hf O Hf O O Hf O O O O O Hf Hf O O O O O O Hf O Hf O O O O Hf O O O O O O Hf Hf Hf Hf O O Hf O O O Hf Hf O O O Hf O O O Hf Hf Hf O Hf O O O Hf Hf O O Hf O O O O O Hf O O O O O O Ho Ho O Ho Ho Ho O Ho O O O Ho O O O O O O Ho O Ho Ho Ho Ho", "tags": "010010110101110000001111100001100101110110010101000011100010001111111111211221122212122212112112111122211112121122222122212122222121121112112111111111111111111111111111111111", "positions_angstrom": [[6.141, 8.973, 7.675], [7.936, 3.724, 11.118], [9.391, 1.949, 9.435], [10.166, 5.298, 6.629], [1.033, 7.735, 10.236], [6.963, 2.756, 8.788], [8.332, 3.243, 9.596], [1.408, 6.544, 14.068], [1.742, 6.793, 5.857], [3.493, 0.363, 12.691], [8.683, 5.002, 7.235], [8.664, 0.305, 11.499], [7.003, 4.582, 12.187], [10.375, 9.293, 16.961], [5.403, 3.307, 6.83], [3.148, 7.397, 8.034], [1.824, 9.548, 8.358], [3.17, 6.574, 6.629], [3.683, 3.306, 8.808], [4.172, 9.455, 9.424], [4.59, 1.467, 12.165], [6.543, 3.7, 13.44], [9.14, 7.513, 11.013], [5.572, 6.088, 10.116], [3.794, 9.435, 11.967], [0.199, 6.823, 6.379], [8.494, 9.266, 6.951], [4.538, 7.1, 5.901], [6.724, 8.22, 5.38], [1.346, 4.927, 13.712], [1.284, 2.336, 14.714], [7.877, 6.436, 7.014], [0.592, 8.653, 8.945], [2.51, 3.918, 11.647], [10.077, 9.801, 9.428], [9.017, 0.402, 9.925], [0.114, 6.961, 11.317], [3.943, 6.922, 15.478], [7.638, 0.006, 9.189], [7.578, 7.602, 11.571], [1.957, 0.857, 12.501], [3.407, 5.007, 6.881], [8.854, 4.558, 8.808], [0.241, 5.331, 11.331], [5.357, 8.448, 6.318], [7.514, 0.294, 14.05], [4.016, 9.436, 6.66], [8.76, 4.76, 15.032], [8.147, 7.855, 6.169], [7.968, 3.675, 6.55], [6.979, 1.038, 6.842], [7.304, 10.127, 7.663], [0.755, 1.584, 13.375], [4.723, 8.738, 10.826], [4.974, 8.16, 15.36], [4.506, 4.257, 7.796], [0.11, 7.644, 7.781], [5.345, 5.358, 8.71], [7.016, 6.742, 10.208], [3.329, 9.028, 8.108], [9.567, 7.525, 5.401], [6.842, 2.643, 7.178], [0.206, 2.848, 12.436], [8.296, 8.616, 13.012], [3.017, 7.38, 16.758], [8.672, 10.275, 13.047], [4.43, 7.135, 10.596], [2.2, 7.758, 19.494], [5.6, 4.849, 11.26], [1.063, 4.214, 12.207], [0.536, 7.316, 12.892], [10.099, 0.428, 13.574], [10.394, 3.669, 25.618], [3.467, 9.294, 20.159], [2.907, 7.083, 14.175], [10.392, 10.359, 24.093], [5.143, 9.241, 23.806], [5.286, 0.284, 19.84], [4.975, 6.629, 21.523], [5.142, 6.519, 23.606], [5.143, 3.989, 23.796], [6.891, 3.67, 25.616], [10.416, 2.554, 21.432], [8.642, 9.244, 23.8], [5.194, 1.54, 21.494], [6.893, 5.108, 24.087], [10.395, 6.475, 25.558], [10.39, 1.226, 25.57], [5.349, 2.901, 15.964], [1.642, 9.239, 23.801], [10.484, 5.389, 21.971], [3.336, 5.335, 21.924], [1.642, 7.767, 25.19], [3.405, 2.554, 21.696], [1.433, 1.088, 18.049], [8.644, 3.994, 23.804], [0.076, 7.864, 21.356], [10.375, 0.053, 21.943], [6.793, 2.79, 21.729], [6.893, 9.498, 19.951], [5.15, 1.268, 23.609], [8.643, 6.522, 23.604], [3.39, 8.915, 25.62], [6.82, 0.11, 21.956], [1.605, 5.342, 19.679], [3.292, 7.866, 21.744], [6.858, 4.212, 19.975], [1.643, 2.52, 25.195], [8.891, 6.559, 21.553], [5.142, 7.768, 25.193], [0.132, 2.536, 17.58], [1.517, 10.438, 19.99], [10.395, 5.106, 24.087], [3.393, 6.472, 25.562], [1.647, 6.516, 23.604], [10.391, 8.916, 25.617], [3.393, 10.353, 24.092], [10.175, 9.493, 20.195], [6.892, 6.476, 25.561], [6.893, 8.917, 25.619], [8.644, 1.274, 23.609], [1.637, 1.441, 21.473], [1.645, 3.987, 23.8], [6.909, 5.691, 21.87], [3.394, 3.667, 25.617], [3.394, 5.105, 24.087], [8.642, 7.772, 25.189], [5.144, 2.522, 25.191], [3.395, 1.225, 25.561], [8.556, 1.674, 21.474], [1.639, 1.267, 23.612], [3.424, 0.045, 21.832], [2.992, 1.886, 16.996], [6.893, 10.359, 24.094], [1.475, 6.469, 17.888], [8.347, 2.823, 19.768], [5.104, 5.43, 19.964], [8.643, 2.521, 25.196], [10.142, 10.36, 18.187], [8.554, 0.191, 20.104], [6.897, 1.227, 25.569], [10.166, 5.384, 17.754], [1.837, 2.429, 19.601], [1.707, 6.658, 21.351], [8.646, 5.416, 19.964], [7.039, 4.826, 18.002], [5.351, 8.242, 20.372], [2.088, 4.78, 16.801], [8.369, 8.065, 20.253], [3.827, 0.374, 14.267], [6.968, 9.119, 15.93], [3.215, 3.503, 15.565], [7.495, 6.157, 12.612], [3.46, 9.687, 16.131], [10.307, 3.788, 19.455], [5.804, 1.555, 14.275], [10.452, 7.935, 17.928], [8.982, 6.902, 14.53], [0.525, 6.654, 15.403], [4.556, 5.445, 15.439], [3.414, 10.2, 18.254], [4.186, 3.122, 10.796], [1.271, 9.942, 16.414], [5.583, 0.235, 16.232], [5.243, 2.844, 19.616], [9.254, 8.995, 15.838], [7.137, 8.909, 18.078], [6.292, 8.744, 11.411], [8.338, 6.732, 18.14], [7.455, 6.902, 16.034], [6.676, 4.743, 15.845], [0.05, 4.051, 15.992], [4.946, 1.455, 17.882], [3.394, 4.019, 20.105]]}, "structure_after_r2SCAN": {"cell_angstrom": [10.5, 10.5, 31.0], "elements": "O O O O O O Si Si O Si Si O Si Si O O O Si O O O O O Si O Si O O O O O O Si O O Si Si Si O Si O O O O Si O O O Si O O Si Si Si O Si O O O Si O Si O O O Si O O O Si O O O Hf O Hf O O Hf O O O O O Hf Hf O O O O O O Hf O Hf O O O O Hf O O O O O O Hf Hf Hf Hf O O Hf O O O Hf Hf O O O Hf O O O Hf Hf Hf O Hf O O O Hf Hf O O Hf O O O O O Hf O O O O O O Ho Ho O Ho Ho Ho O Ho O O O Ho O O O O O O Ho O Ho Ho Ho Ho", "tags": "010010110101110000001111100001100101110110010101000011100010001111111111211221122212122212112112111122211112121122222122212122222121121112112111111111111111111111111111111111", "positions_angstrom": [[6.141, 8.973, 7.675], [7.96, 3.706, 11.098], [9.391, 1.949, 9.435], [10.166, 5.298, 6.629], [1.065, 7.722, 10.198], [6.963, 2.756, 8.788], [8.342, 3.234, 9.584], [1.36, 6.472, 13.917], [1.742, 6.793, 5.857], [3.429, 0.321, 12.543], [8.683, 5.002, 7.235], [8.638, 0.313, 11.46], [7.002, 4.551, 12.133], [10.307, 9.219, 16.626], [5.403, 3.307, 6.83], [3.148, 7.397, 8.034], [1.824, 9.548, 8.358], [3.17, 6.574, 6.629], [3.683, 3.306, 8.808], [4.172, 9.455, 9.424], [4.564, 1.368, 11.995], [6.48, 3.619, 13.321], [9.142, 7.405, 10.875], [5.563, 6.086, 10.102], [3.762, 9.348, 11.948], [0.199, 6.823, 6.379], [8.494, 9.266, 6.951], [4.538, 7.1, 5.901], [6.724, 8.22, 5.38], [1.204, 4.857, 13.593], [1.278, 2.295, 14.488], [7.877, 6.436, 7.014], [0.592, 8.653, 8.945], [2.58, 3.826, 11.704], [10.077, 9.801, 9.428], [9.02, 0.407, 9.908], [0.116, 6.876, 11.192], [3.937, 6.834, 15.178], [7.638, 0.006, 9.189], [7.593, 7.579, 11.476], [1.892, 0.765, 12.281], [3.407, 5.007, 6.881], [8.854, 4.558, 8.808], [0.339, 5.256, 11.138], [5.357, 8.448, 6.318], [7.484, 0.219, 13.948], [4.016, 9.436, 6.66], [8.725, 4.702, 14.745], [8.147, 7.855, 6.169], [7.968, 3.675, 6.55], [6.979, 1.038, 6.842], [7.304, 10.127, 7.663], [0.73, 1.518, 13.183], [4.717, 8.703, 10.808], [4.936, 8.088, 15.008], [4.506, 4.257, 7.796], [0.11, 7.644, 7.781], [5.345, 5.358, 8.71], [6.998, 6.749, 10.122], [3.329, 9.028, 8.108], [9.567, 7.525, 5.401], [6.842, 2.643, 7.178], [0.185, 2.771, 12.224], [8.306, 8.562, 12.859], [3.017, 7.304, 16.455], [8.666, 10.22, 12.975], [4.409, 7.108, 10.579], [2.13, 7.69, 19.108], [5.608, 4.837, 11.214], [1.069, 4.132, 12.084], [0.454, 7.228, 12.771], [10.093, 0.371, 13.481], [10.284, 3.604, 25.221], [3.377, 9.221, 19.8], [2.876, 6.946, 13.891], [10.282, 10.295, 23.695], [5.032, 9.177, 23.408], [5.186, 0.214, 19.466], [4.864, 6.555, 21.126], [5.032, 6.455, 23.209], [5.033, 3.925, 23.399], [6.78, 3.606, 25.218], [10.303, 2.479, 21.05], [8.532, 9.18, 23.403], [5.09, 1.485, 21.112], [6.782, 5.044, 23.689], [10.285, 6.411, 25.161], [10.28, 1.162, 25.172], [5.287, 2.82, 15.738], [1.531, 9.175, 23.404], [10.389, 5.323, 21.576], [3.23, 5.261, 21.52], [1.531, 7.703, 24.792], [3.296, 2.493, 21.304], [1.337, 1.058, 17.711], [8.533, 3.93, 23.406], [-0.023, 7.785, 20.918], [10.253, -0.027, 21.54], [6.695, 2.718, 21.366], [6.786, 9.432, 19.581], [5.04, 1.204, 23.211], [8.532, 6.457, 23.206], [3.279, 8.851, 25.223], [6.723, 0.039, 21.561], [1.504, 5.272, 19.302], [3.183, 7.802, 21.371], [6.761, 4.153, 19.646], [1.532, 2.456, 24.797], [8.798, 6.5, 21.176], [5.032, 7.704, 24.795], [0.02, 2.497, 17.265], [1.406, 10.378, 19.6], [10.284, 5.042, 23.689], [3.283, 6.408, 25.164], [1.537, 6.452, 23.206], [10.28, 8.852, 25.22], [3.282, 10.289, 23.694], [10.065, 9.422, 19.776], [6.781, 6.412, 25.164], [6.782, 8.853, 25.221], [8.533, 1.21, 23.212], [1.526, 1.373, 21.092], [1.534, 3.923, 23.402], [6.798, 5.608, 21.472], [3.283, 3.602, 25.22], [3.283, 5.041, 23.69], [8.531, 7.707, 24.791], [5.034, 2.458, 24.794], [3.285, 1.16, 25.164], [8.451, 1.585, 21.08], [1.528, 1.203, 23.214], [3.312, -0.017, 21.446], [2.912, 1.896, 16.734], [6.782, 10.295, 23.696], [1.387, 6.418, 17.527], [8.244, 2.762, 19.396], [4.985, 5.36, 19.572], [8.533, 2.457, 24.798], [10.048, 10.351, 17.777], [8.447, 0.121, 19.683], [6.787, 1.162, 25.172], [10.062, 5.335, 17.412], [1.711, 2.385, 19.247], [1.605, 6.586, 20.968], [8.565, 5.342, 19.606], [6.964, 4.78, 17.683], [5.239, 8.174, 19.994], [2.027, 4.712, 16.49], [8.233, 7.996, 19.91], [3.708, 0.427, 14.121], [6.894, 9.019, 15.625], [3.168, 3.44, 15.282], [7.489, 6.126, 12.52], [3.409, 9.568, 15.857], [10.201, 3.745, 19.127], [5.744, 1.454, 14.123], [10.341, 7.916, 17.677], [8.962, 6.829, 14.349], [0.522, 6.653, 15.268], [4.539, 5.356, 15.158], [3.321, 10.164, 17.903], [4.243, 3.103, 10.769], [1.226, 9.791, 16.065], [5.504, 0.128, 15.959], [5.14, 2.782, 19.272], [9.184, 8.878, 15.517], [7.065, 8.799, 17.726], [6.288, 8.718, 11.354], [8.241, 6.664, 17.832], [7.372, 6.81, 15.745], [6.636, 4.66, 15.569], [-0.005, 3.977, 15.716], [4.843, 1.402, 17.558], [3.284, 3.946, 19.719]]}, "notes_on_the_results": {"known_limit": "Where our DFT code holds a lanthanide's 4f shell in the core, it uses pslibrary's PAW files with an added f projector. That projector was set by agreement with VASP, so a repeat in VASP isn't wholly independent. "}, "run_times": ["melt and quench of 2 cells with the learned potential PET-MAD, 64 runs (174 atoms): 2,765 to 5,926 s each on 4 vCPUs (AMD EPYC, Intel Xeon).", "r²SCAN relaxation in our DFT code, 128 runs (174 atoms): 174 to 1,104 s each on 16 vCPUs (AMD EPYC, Intel Xeon).", "HSE06 single point in our DFT code, 4 runs (174 atoms): 585 to 1,023 s each on 16 vCPUs (AMD EPYC, Intel Xeon)."]}